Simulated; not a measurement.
{"formula": "Mn3Si", "space_group": "Pmmn", "property": "surface energy and work function", "of": {"face": "(0 0 1)", "termination": "2 Mn, with Si at 0.57 Å beneath it as cut"}, "method": {"name": "r²SCAN on a slab", "program": "dft", "known_error": "In our r²SCAN tests on four faces of Fe and Ni, work functions were 0.25 to 1.0 eV too low, and Fe's mean surface energy matched measurement; other magnets' are untested."}, "notes": ["The slab was started in the crystal's magnetic order, and no other was tried at the face.", "The surface stress is rough: in our test on one face of a metal, it went from 0.8 to 1.9 N/m with the mesh and the thickness.", "The moments are sizes, for each element's outermost atoms, however deep those lie. Each is within a sphere whose radius is about 0.4 of its atom's shortest bond, so a change in that bond at the face changes the value by that alone.", "The cut breaks 35.8 Mn–Mn (2.63 to 2.70 Å) and 17.9 Mn–Si (2.53 Å) bonds per nm², for the two new faces together.", "The slab is bare and stoichiometric. A learned potential (PET-OMat) chose its cut and starting positions, from which r²SCAN relaxed it. A reconstruction may have been missed, and no other thickness was tried.", "The remaining notes are on the crystal's structure and ground state.", "r²SCAN can give a metal moments that are too large, or that the real one lacks, and can choose the wrong order.", "r²SCAN's large moments on Mn made several metals' volumes over 5% too large in our tests."], "caution": "The crystal's structure or ground state is in some doubt; see the notes after the results.", "structure": {"origin_choice": 2, "cell": {"a": 4.318, "b": 5.18, "c": 4.457}, "sites": [["Mn", "2a", 0.25, 0.25, 0.1704], ["Mn", "4e", 0.25, -0.0031, 0.6818], ["Si", "2b", 0.25, 0.75, 0.1915]], "relaxed_in": "r²SCAN", "starting_structure": "a calculated one from the Alexandria database", "slab": {"atoms": 24, "thickness_A": 13.4, "surface_cell": {"a": 4.32, "b": 5.18, "gamma": 90.0}}}, "values": {"surface_energy_J_per_m2": 1.62, "work_function_eV": 4.19, "tensile_surface_stress_averaged_over_directions_N_per_m": 0.3, "outer_atoms_move_out_from_slab_middle_A": {"Mn": 0.12}, "moment_within_spheres_of_topmost_atoms_μB": {"Mn": 3.72}, "their_moment_within_spheres_in_the_crystal_μB": {"Mn": 2.76}}, "ground_state": {"method": "r²SCAN", "program": "dft", "energy_above_hull_meV_per_atom": 53, "magnetic_order": "ferrimagnetic"}, "notes_on_the_results": {"notes": ["Another cut of this face gives 1.68 J/m².", "The remaining notes are on the crystal's structure and ground state.", "The crystal lies 53 meV per atom above another structure of this formula, one from our own calculations in space group I4/mmm."]}, "run_times": {"this_property": ["The learned potential PET-OMat, first guess at the structure, which DFT may not use (8 atoms): 10 s on 4 vCPUs (AMD EPYC).", "The learned potential PET-OMat, screening and relaxations of candidate slabs, 3 runs (at most 96 atoms): from 33 s (1 face) to 2.6 min (13 faces) on 16 vCPUs, summing to 3.9 min.", "r²SCAN relaxation in a fixed cell, 6 runs (spin-polarised, cell with vacuum): from 34 s (24 atoms, 63 k-points, 4 steps) to 2.2 min (32 atoms, 45 k-points, 7 steps) on 16 vCPUs (Intel Xeon), summing to 7.6 min.", "r²SCAN single point, 10 runs (spin-polarised): from 26 s (8 atoms, 2,288 k-points) to 1.7 min (24 atoms, 143 k-points, cell with vacuum) on 16 vCPUs (Intel Xeon), summing to 11 min.", "Together these used 5.9 vCPU-hours.", "These runs were for 6 cuts of its faces together."]}}